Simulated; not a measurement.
{"formula": "Tl2CaThTe4", "space_group": "P2/m", "property": "refractive index and optical absorption", "method": {"name": "r²SCAN+rVV10 by independent particles, moved to HSE06's gap, without excitons, local fields, phonons or spin–orbit coupling", "program": "dft", "known_error": "In our tests on 54 crystals with direct gaps over 1.2 eV, it missed the refractive index measured below the gap by 3% on average, while Abbe numbers were about a quarter too high, and absorption near the edge was often only half the measured."}, "notes": ["If p, d or f levels of Tl and Te form a band edge, spin–orbit coupling mixes them, which can brighten a weak or forbidden transition, though not one that parity forbids, and can shrink the spread between polarisations.", "The onsets share the error of HSE06's gap. In our tests on 150 semiconductors to which it gave 1 to 4 eV, HSE06 missed the measured gap by 0.3 eV on average, and was up to about 1 eV too narrow in ionic ones.", "Coordinates of k are in the reciprocal axes of the conventional cell.", "The remaining notes are on the crystal's structure and ground state.", "Without spin–orbit coupling, a narrow gap in r²SCAN+rVV10 of a compound of Sb, Te, Hg or Tl can be too wide as well as too narrow."], "caution": "Some of these results are doubtful; see the notes after them.", "structure": {"cell": {"a": 7.789, "b": 4.554, "c": 8.492, "beta": 107.95}, "sites": [["Tl", "1a", 0, 0, 0], ["Tl", "1e", 0.5, 0.5, 0], ["Ca", "1f", 0, 0.5, 0.5], ["Th", "1g", 0.5, 0, 0.5], ["Te", "2m", 0.2466, 0, 0.7191], ["Te", "2n", 0.2641, 0.5, 0.2783]], "relaxed_in": "r²SCAN+rVV10", "starting_structure": "a calculated one from the Alexandria database"}, "values": {"refractive_index_at_long_wavelengths": 2.94, "electronic_permittivity": 8.64, "refractive_index_at_589_nm": 3.46, "refractive_index_at_589_nm_by_polarisation": {"nearly perpendicular to the bc plane": 3.37, "along b": 3.43, "at 4° from c": 3.58}, "birefringence_at_long_wavelengths": 0.146, "birefringence_at_589_nm": 0.209, "abbe_number": null, "onset_of_direct_absorption_at_1_per_μm_eV": 2.2, "onset_above_band_gap_eV": 1.13, "onset_of_direct_absorption_at_10_per_μm_eV": 2.68, "direct_absorption_at_589_nm_per_μm": 0.54, "efficiency_of_an_ideal_solar_cell_0.5_μm_thick_by_direct_absorption_percent": 8.3}, "ground_state": {"method": "r²SCAN+rVV10", "program": "dft", "energy_above_hull_meV_per_atom": 17, "magnetic_order": "none"}, "notes_on_the_results": {"notes": ["Every transition is moved up by 0.11 eV, which makes the least direct gap 1.16 eV, as in HSE06. The band gap in HSE06 is 1.07 eV, and without phonons nothing is absorbed between the two.", "The transition across r²SCAN+rVV10's least direct gap, at the zone-boundary point k = (0, 0, 0.5), is weak: its Kane energy 2|p|²/m is 0.01 eV, as a mean over polarisations. The first transition at that point whose mean Kane energy is 1 eV or more lies 1.64 eV higher.", "Direct absorption that is under 1 per μm, but can still matter in a thick piece, begins at the least direct gap of 1.16 eV.", "Some polarisation reaches 1 per μm at 2.10 eV, and at 2.33 eV all of them do, a spread of 0.23 eV. The first polarisation lies along b and the last at 31° from a, 90° apart.", "Up to 8 eV, the mean ε₂, smoothed by 0.1 eV, has a peak of 16 at 4.3 eV.", "Light of 589 nm lies above the direct gap, so the index there is the real part of a complex one, which we haven't tested and which can change fast with the wavelength. The mean index rises by 0.6319 from 656 to 486 nm, for an Abbe number of 3.9, which doesn't count, since the crystal absorbs at or near those wavelengths.", "Sunlight (AM1.5G) offers 44.9 mA/cm² above the band gap of 1.07 eV, of which a film 500 nm thick on a mirror, with no reflection at its front, absorbs 12.1 by direct transitions. With only the radiative loss of a perfect absorber with that gap, a film's efficiency would be 8.3%.", "Spin–orbit coupling, which is left out, narrows the least direct gap by 0.09 eV, and may move the onsets by as much."]}, "run_times": {"this_property": ["HSE06 single point with band energies (8 atoms, 54 k-points, bands at 5 k-points): 21 s on 16 vCPUs (Intel Xeon).", "r²SCAN+rVV10 single point with independent-particle optics (8 atoms, 120 k-points, 60-point k-mesh for the optics, 123 bands, k·p interpolation between the k-points): 56 s on 4 vCPUs (Intel Xeon).", "r²SCAN+rVV10 single point with independent-particle optics (8 atoms, 120 k-points, 1 k-point for the optics, 32 empty bands): 38 s on 4 vCPUs (Intel Xeon).", "Together these used 12 vCPU-minutes."]}}